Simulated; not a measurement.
{"formula": "Li4HP5O15", "space_group": "P-1", "property": "effective masses", "method": {"name": "r²SCAN without spin–orbit coupling or phonons, as the bare bands' conductivity masses, averaged over each edge's carriers at 300 K", "program": "The DFT code and BoltzTraP2 26.3.1", "known_error": "We have no test on bands as narrow as its holes', whose masses depend strongly on the functional, and whose real carriers often hop as small polarons, while in our tests the electrons' masses of 12 semiconductors were 8% off HSE06's."}, "notes": ["A carrier's mass is the harmonic mean over directions.", "The distance to the next band is the least at one k-point, among the states within 0.1 eV of the edge.", "Values are capped at 50 mₑ. A heavier mass is only rough, and the interpolation's noise can make it far too light.", "Coordinates of k are in the reciprocal axes of the conventional cell.", "The remaining notes are on the crystal's structure and ground state.", "The gap in r²SCAN is typically 20 to 30% too narrow, by our tests."], "caution": "Some of these results are doubtful; see the notes after them.", "structure": {"cell": {"a": 6.615, "b": 7.258, "c": 11.413, "alpha": 72.49, "beta": 83.66, "gamma": 85.56}, "sites": [["Li", "2i", 0.0738, 0.1033, 0.3239], ["Li", "2i", 0.1131, 0.139, 0.0549], ["Li", "2i", 0.1869, 0.1879, 0.765], ["Li", "2i", 0.2212, 0.211, 0.5126], ["H", "2i", 0.4613, 0.1967, 0.9193], ["P", "2i", 0.1089, 0.5241, 0.1406], ["P", "2i", 0.2091, 0.6232, 0.5498], ["P", "2i", 0.2974, 0.7412, 0.2742], ["P", "2i", 0.3577, 0.7796, 0.9385], ["P", "2i", 0.4294, 0.8442, 0.671], ["O", "2i", 0.0366, 0.7677, 0.5477], ["O", "2i", 0.0648, 0.332, 0.8847], ["O", "2i", 0.0769, 0.3149, 0.1672], ["O", "2i", 0.1308, 0.8938, 0.2451], ["O", "2i", 0.1781, 0.4121, 0.5971], ["O", "2i", 0.1949, 0.9345, 0.9286], ["O", "2i", 0.229, 0.5485, 0.25], ["O", "2i", 0.2593, 0.9939, 0.6567], ["O", "2i", 0.2823, 0.5782, 0.0248], ["O", "2i", 0.3319, 0.6639, 0.4158], ["O", "2i", 0.36, 0.1023, 0.3807], ["O", "2i", 0.3816, 0.6674, 0.6241], ["O", "2i", 0.4324, 0.7299, 0.8161], ["O", "2i", 0.4433, 0.1874, 0.0135], ["O", "2i", 0.4951, 0.2122, 0.7911]], "relaxed_in": "r²SCAN", "starting_structure": "a calculated one from the Materials Project"}, "values": {"electron_mass_mₑ": 0.58, "electron_masses_by_direction_mₑ": {"at 9° from c": 0.5, "at 8° from [110]": 0.56, "at 9° from [1−10]": 0.72}, "electron_density_of_states_mass_mₑ": 0.58, "effective_density_of_conduction_states_at_300_K_per_cm3": 1.1e+19, "conduction_bottom_at": "Γ", "distance_to_the_next_conduction_band_eV": 1.15, "hole_mass_mₑ": 21, "hole_masses_by_direction_mₑ": {"at 18° from the normal to the ac plane": 11, "at 16° from the normal to the bc plane": 27, "at 13° from [111]": "over 50"}, "hole_density_of_states_mass_mₑ": 19, "effective_density_of_valence_states_at_300_K_per_cm3": 2.1e+21, "valence_top_at": "near k = (0.31, 0.3, 0.14)", "distance_to_the_next_valence_band_eV": 0.0}, "ground_state": {"method": "r²SCAN", "program": "dft", "energy_above_hull_meV_per_atom": 0, "magnetic_order": "none"}, "notes_on_the_results": {"notes": ["Holes, whose edge lies at a point near k = (0.31, 0.3, 0.14): 11.3 mₑ at 18° from the normal to the ac plane, 27.2 at 16° from the normal to the bc plane and 54 at 13° from [111], with a harmonic mean of 20.9. Their density-of-states mass, with all bands and valleys, is 19.0 mₑ. At the edge's own wavevector, the next band lies 0.07 eV lower. Among the states within 0.1 eV of the edge, that vertical distance falls to zero.", "A check of the slopes at some points suggests that the interpolation makes the holes about 10% too heavy."]}, "run_times": {"this_property": ["r²SCAN single point with band energies, 6 runs (50 atoms, 24 k-points): from 10 s (bands at 1 k-point) to 70 s (bands at 320 k-points) on 16 vCPUs (AMD EPYC), summing to 4.2 min.", "BoltzTraP2, band interpolation and Boltzmann transport (50 atoms, 12 bands, 553 irreducible k-points): 7 s on 4 vCPUs (AMD EPYC).", "Together these used 67 vCPU-minutes."]}}